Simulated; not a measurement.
{"formula": "Cs2NaVSe4", "space_group": "P2_1/m", "property": "spin–orbit splittings at the band edges", "method": {"name": "r²SCAN with spin–orbit coupling", "program": "dft", "known_error": "In our tests on 11 semiconductors with no atom heavier than tellurium, r²SCAN's split-off energies were typically 5% under the measured ones (in Carrier and Wei, arXiv:cond-mat/0403409), while its gaps are usually too narrow, and its spin splittings have had only one test against measurement (Sakano et al., arXiv:1205.3005)."}, "notes": ["The bands, and so the gap, were made self-consistent with spin–orbit coupling, with no atom moved.", "The crystal has an inversion, which with time reversal keeps every level twofold, so no band's spins are split.", "Coordinates of k are in the reciprocal axes of the conventional cell.", "The remaining notes are on the crystal's structure and ground state.", "The gap in r²SCAN+rVV10 is typically 20 to 30% too narrow, by our tests."], "structure": {"cell": {"a": 7.244, "b": 7.375, "c": 10.017, "beta": 89.72}, "sites": [["Cs", "2e", 0.1039, 0.25, 0.166], ["Cs", "2e", 0.6959, 0.25, 0.5131], ["Na", "2e", 0.5906, 0.25, 0.9665], ["V", "2e", 0.2193, 0.25, 0.7392], ["Se", "2e", 0.1951, 0.25, 0.515], ["Se", "2e", 0.9313, 0.25, 0.8287], ["Se", "4f", 0.3776, -0.0023, 0.8046]], "relaxed_in": "r²SCAN+rVV10", "starting_structure": "a guess, made by putting other elements into another crystal's structure, and relaxing or resizing it with learned potentials"}, "values": {"r²SCAN_gap_without_the_coupling_eV": 1.47, "r²SCAN_gap_with_the_coupling_eV": 1.44, "valence_top_at": "zone-boundary point k = (0.5, 0, 0.5)", "conduction_bottom_at": "near k = (0.46, 0.5, 0.04)", "valence_spin_splitting_meV": 0, "valence_spin_splitting_coefficient_α_eV_Å": 0, "conduction_spin_splitting_meV": 0, "conduction_spin_splitting_coefficient_α_eV_Å": 0}, "ground_state": {"method": "r²SCAN+rVV10", "program": "dft", "energy_above_hull_meV_per_atom": 0, "magnetic_order": "none"}, "notes_on_the_results": {"notes": ["Without the coupling, neither edge is a threefold level that lies clear of the other bands, so no split-off energy is given."]}, "run_times": {"this_property": ["r²SCAN single point (16 atoms, 24 k-points): 15 s on 4 vCPUs (Intel Xeon).", "r²SCAN single point (16 atoms, 72 k-points): 12 s on 16 vCPUs (Intel Xeon).", "r²SCAN single point with band energies, 3 runs (16 atoms, 24 k-points): from 11 s (bands at 21 k-points) to 21 s (bands at 55 k-points) on 16 vCPUs (Intel Xeon), summing to 50 s.", "r²SCAN single point with band energies (16 atoms, 24 k-points, bands at 10 k-points): 26 s on 4 vCPUs (Intel Xeon).", "r²SCAN+SOC single point with band energies (16 atoms, 24 k-points, with a search for the band edges over many further k-points): 16 s on 16 vCPUs (AMD EPYC).", "Together these used 24 vCPU-minutes."]}}